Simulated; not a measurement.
{"formula": "GeSb4Te7", "space_group": "P-3m1", "property": "lattice thermal conductivity", "of": {"temperature_K": 300}, "method": {"name": "the phonons' Boltzmann equation with three-phonon, four-phonon and isotope scattering, and wave-like tunnelling between branches, on forces from r²SCAN+rVV10", "program": "The DFT code, phono3py 4.13 and FourPhonon 1.3, with our own scripts for the force constants", "known_error": "Our test against measurement left out runs that failed such a check."}, "notes": ["The crystal is taken as perfectly ordered, and any mixing of its elements on one kind of site, as in a solid solution, would usually lower the conductivity, and greatly if their masses differ widely.", "Wavevectors q are in the reciprocal axes of the conventional cell.", "The values leave out spin–orbit coupling.", "The remaining notes are on the crystal's structure and ground state.", "Without spin–orbit coupling, a narrow gap in r²SCAN+rVV10 of a compound of Sb, Te, Hg or Tl can be too wide as well as too narrow.", "With spin–orbit coupling a gap in r²SCAN+rVV10 is usually too narrow, so it needn't be nearer the real one than the gap without."], "caution": "Some of these results are doubtful; see the notes after them.", "structure": {"cell": {"a": 4.27, "c": 24.055}, "sites": [["Ge", "1a", 0, 0, 0], ["Sb", "2d", "1/3", "2/3", 0.1528], ["Sb", "2d", "1/3", "2/3", 0.4176], ["Te", "1b", 0, 0, 0.5], ["Te", "2c", 0, 0, 0.2234], ["Te", "2d", "1/3", "2/3", 0.6533], ["Te", "2d", "1/3", "2/3", 0.9304]], "relaxed_in": "r²SCAN+rVV10", "starting_structure": "a calculated one from the Materials Project"}, "values": {"conductivity_W_per_m_K": null}, "ground_state": {"method": "r²SCAN+rVV10", "program": "dft", "energy_above_hull_meV_per_atom": 2, "magnetic_order": "none"}, "notes_on_the_results": {"notes": ["The conductivity isn't settled, since much of the heat would pass by tunnelling between modes, which this method overestimates in a crystal of weakly bound layers, chains or molecules.", "The solution itself came to 0.92 W/(m K), as a mean over directions. That and the figures below may be far off, and count as no values. The force constants were fitted to the forces in 90 randomly displaced supercells, with Born charges found by perturbation theory with r²SCAN.", "By direction, the solution came to 1.19 W/(m K) in the plane of a and b, and 0.37 along c. The lowest isn't settled, since much of it is tunnelling between modes, which this method overestimates across weakly bound layers or chains.", "The heat capacity is 1.29 MJ/(m³ K). In displacements as large as classical thermal motion's, the cubic forces are 21% of the harmonic ones. The strongest bonds set that figure, which says little of a loosely held atom. Over all the modes, most of which carry little heat, the phonons' widths are on average 5.5% of their frequencies. Four-phonon collisions make 13% of the scattering of those that carry the heat.", "Half of the heat is carried by phonons below 37 cm⁻¹, and nine tenths below 118, in a spectrum that reaches 173. Half is carried by free paths of over 5.1 nm, in modes that hold 3.1% of the heat capacity. Half is carried by phonons that are faster than 1.3 km/s, and half by those that live longer than 4.3 ps. These medians follow whichever modes still carry the heat, so more scattering can raise them.", "By frequency, in steps of 20 cm⁻¹ from zero, the shares of the heat are 23, 30, 17, 9, 7, 5 and 7%, with 3% above 140. By branch, counted from the lowest at each wavevector, the first 6 carry 16, 12, 9, 7, 10 and 8%, and the other 30 together 38%.", "These are the 8 modes with the largest shares of the heat on this mesh of 675 wavevectors, each with its number of equivalent wavevectors, its frequency, speed and lifetime, and their joint share: branch 2 at q = (1/15, 0, 0), ×6, 12 cm⁻¹, 2.0 km/s, 34 ps, 4.1%; branch 5 at q = (0, 1/15, 1/3), ×6, 21 cm⁻¹, 2.4 km/s, 22 ps, 3.1%; branch 1 at q = (1/15, 0, 1/3), ×6, 10 cm⁻¹, 1.3 km/s, 75 ps, 3.0%; branch 3 at q = (0, 0, 1/3), ×2, 11 cm⁻¹, 2.3 km/s, 56 ps, 2.4%; branch 1 at q = (0, 1/15, 1/3), ×6, 13 cm⁻¹, 1.9 km/s, 21 ps, 1.8%; branch 1 at q = (1/15, 0, 0), ×6, 11 cm⁻¹, 1.8 km/s, 18 ps, 1.7%; branch 5 at q = (1/15, 0, 0), ×6, 20 cm⁻¹, 1.7 km/s, 18 ps, 1.4%; branch 5 at q = (1/15, 0, 1/3), ×6, 24 cm⁻¹, 2.0 km/s, 14 ps, 1.3%. The modes nearest Γ also stand for the longer waves that the mesh misses, so their shares, and those of the lowest frequencies, depend on the mesh.", "It would be 13% higher without four-phonon scattering, the same with one isotope of each element, and 1% lower by relaxation times, which treat every collision as resisting the flow. Tunnelling between modes gives 29% of it, or 0.26 W/(m K), which is left out of the shares of the heat above. Tunnelling isn't calculated again for any figure in grains, with one isotope or without four-phonon scattering. Our own correction for the longest sound waves, which phono3py's mesh samples poorly, gives 6% of the conductivity. In grains of 100 nm, whose walls scatter every phonon, it is 0.83 W/(m K), or 90% as much.", "At 300 K its phonons are strongly damped. Heat then also shifts their frequencies, which is left out, and can change the value by a third or more.", "In its harmonic spectrum, by frozen waves, a mode at Γ or on the zone's boundary is too soft, beside the calculation's noise, to be sure of its frequency or that it's real."]}, "run_times": {"this_property": ["Drawing of randomly displaced supercells: 1 s on 4 vCPUs (AMD EPYC).", "r²SCAN+rVV10 single point, 94 runs: from 18 s (36 atoms, 18 k-points) to 70 s (60 atoms, 32 k-points) on 16 vCPUs, summing to 56 min.", "r²SCAN DFPT permittivity and Born charges with their ground state (12 atoms, 144 k-points, 441-point k-mesh for the density and further k-points of its own for the field's response): 2.5 min on 16 vCPUs (AMD EPYC).", "phono3py and FourPhonon, phonon Boltzmann transport with three-phonon scattering and randomly sampled four-phonon processes, after a fit of force constants to given forces (12 atoms, 675 three-phonon q-points): 4.9 min on 16 vCPUs (AMD EPYC).", "Together these used 17 vCPU-hours."]}}